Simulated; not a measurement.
{"formula": "Ba5SrAg4", "space_group": "C2/m", "property": "electric field gradients and quadrupole couplings", "method": {"name": "r²SCAN", "program": "dft", "known_error": "These runs use the DFT code's usual PAW data, as the ground state did."}, "notes": ["The gradients are for atoms at rest. Vzz is the tensor's principal value of largest size. A coupling is the size of eQVzz/h, for the isotope's tabulated quadrupole moment Q (Stone, IAEA, INDC(NDS)-0833, 2021). A site's number counts its element's sites in the structure's order.", "The gradients are those of the magnetic state, whose order, uneven filling of the orbitals or slight distortion can give a site a gradient or an asymmetry that the structure's symmetry forbids. Where it makes a site's atoms differ, the largest is given. An NQR line leaves out the hyperfine field of that order, which would split it."], "caution": "Some of these results are doubtful; see the notes after them.", "structure": {"cell": {"a": 17.26, "b": 5.683, "c": 8.065, "beta": 90.8}, "sites": [["Ba", "2a", 0, 0, 0], ["Ba", "4i", 0.3338, 0, 0.4966], ["Ba", "4i", 0.3372, 0, 0.9981], ["Sr", "2c", 0, 0, 0.5], ["Ag", "4i", 0.1649, 0, 0.7492], ["Ag", "4i", 0.4996, 0, 0.7351]], "relaxed_in": "r²SCAN", "starting_structure": "a calculated one from the Alexandria database"}, "values": {"sites": {"Ba1": {"Vzz_1e21_V_per_m2": 7.72, "asymmetry": 0.53, "Vzz_axis": "at 55° to its shortest bond (to Ag)", "isotope": "137Ba", "quadrupole_coupling_size_MHz": 44.1, "highest_NQR_line_MHz": 23.0}, "Ba2": {"Vzz_1e21_V_per_m2": -2.81, "asymmetry": 0.74, "Vzz_axis": "at 49° to its shortest bond (to Ag)", "isotope": "137Ba", "quadrupole_coupling_size_MHz": 16.0, "highest_NQR_line_MHz": 8.7}, "Ba3": {"Vzz_1e21_V_per_m2": -3.44, "asymmetry": 0.0, "Vzz_axis": "towards a neighbouring Ag", "isotope": "137Ba", "quadrupole_coupling_size_MHz": 19.6, "highest_NQR_line_MHz": 9.82}, "Sr": {"Vzz_1e21_V_per_m2": 4.49, "asymmetry": 0.41, "isotope": "87Sr", "quadrupole_coupling_size_MHz": 33.1, "highest_NQR_line_MHz": 5.45}, "Ag1": {"Vzz_1e21_V_per_m2": -2.4, "asymmetry": 0.03}, "Ag2": {"Vzz_1e21_V_per_m2": -1.86, "asymmetry": 0.7}}}, "ground_state": {"method": "r²SCAN", "program": "dft", "energy_above_hull_meV_per_atom": null, "magnetic_order": "antiferromagnetic"}, "notes_on_the_results": {"notes": ["At Sr, Ag1 and Ag2, a coarser mesh of k-points may change the gradient by up to a quarter, or by 0.04 × 10²¹ V/m² where it is small.", "The remaining notes are on the crystal's structure and ground state.", "Only some starts reach its moments, and DFT often gives such a metal moments that the real one lacks, so this one's may not be real.", "We don't give the energy above the hull, which is in doubt."]}, "run_times": {"this_property": ["r²SCAN single point with electric field gradients (10 atoms, 1,050 k-points, spin-polarised): 12 min on 16 vCPUs (Intel Xeon).", "r²SCAN single point with electric field gradients on a coarser k-mesh as a check (10 atoms, 480 k-points, spin-polarised): 5.1 min on 16 vCPUs (Intel Xeon).", "Together these used 4.6 vCPU-hours."]}}